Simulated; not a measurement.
{"formula": "CrVS4", "space_group": "P-6m2", "property": "magnetic ordering temperature, exchange couplings and magnons", "method": {"name": "r²SCAN linear response, with a classical Monte Carlo", "program": "The DFT code and UppASD 6.0.2"}, "notes": ["These values belong to the calculated collinear order, which may well not be the real one, and another order would have others.", "The spins are turned slightly, with all the electrons free to relax, and the energy is mapped on E = −Σ J e·e over pairs of unit vectors, so a positive J favours parallel spins.", "The model leaves out anisotropy, which can hold a collinear order against a small gain.", "The Curie–Weiss temperature is much rougher than an ordering temperature, and can have the wrong sign where couplings compete.", "A coupling's neighbours are the number of such pairs that an atom of its first site has, on average.", "The remaining notes are on the crystal's structure and ground state.", "r²SCAN+rVV10 can choose the wrong magnetic order, or give one to a crystal that really has none."], "caution": "Some of these results are doubtful; see the notes after them.", "structure": {"cell": {"a": 3.147, "c": 12.162}, "sites": [["Cr", "1a", 0, 0, 0], ["V", "1d", "1/3", "2/3", 0.5], ["S", "2g", 0, 0, 0.3777], ["S", "2h", "1/3", "2/3", 0.1188]], "relaxed_in": "r²SCAN+rVV10", "starting_structure": "a guess, made by putting other elements into another crystal's structure, and relaxing or resizing it with learned potentials"}, "values": {"curie_temperature_K": null, "mean_field_temperature_K": null, "curie_weiss_temperature_K": -423, "model_keeps_the_order": false, "magnon_bandwidth_meV": null, "mean_spins_with_what_they_induce_μB": {"Cr": 1.2, "V": 1.0}, "chief_couplings": [{"pair": "Cr–Cr", "distance_Å": 3.15, "neighbours": 2, "spins": "opposed", "J_meV": -78.0}, {"pair": "Cr–Cr", "distance_Å": 3.15, "neighbours": 4, "spins": "half opposed", "J_meV": -31.1}, {"pair": "Cr–Cr", "distance_Å": 5.45, "neighbours": 2, "spins": "opposed", "J_meV": -15.9}, {"pair": "Cr–Cr", "distance_Å": 5.45, "neighbours": 4, "spins": "parallel", "J_meV": -4.5}, {"pair": "Cr–Cr", "distance_Å": 6.29, "neighbours": 2, "spins": "opposed", "J_meV": 12.2}, {"pair": "Cr–Cr", "distance_Å": 6.29, "neighbours": 2, "spins": "parallel", "J_meV": -3.4}, {"pair": "Cr–Cr", "distance_Å": 6.29, "neighbours": 2, "spins": "opposed", "J_meV": 1.2}, {"pair": "V–V", "distance_Å": 3.15, "neighbours": 6, "spins": "parallel", "J_meV": 44.7}, {"pair": "V–V", "distance_Å": 5.45, "neighbours": 6, "spins": "parallel", "J_meV": -12.4}, {"pair": "V–V", "distance_Å": 6.29, "neighbours": 6, "spins": "parallel", "J_meV": -1.7}, {"pair": "Cr–V", "distance_Å": 7.75, "neighbours": 12, "spins": "half opposed", "J_meV": {"from": -0.14, "to": 0.0}}]}, "ground_state": {"method": "r²SCAN+rVV10", "program": "dft", "energy_above_hull_meV_per_atom": 103, "magnetic_order": "ferrimagnetic"}, "notes_on_the_results": {"notes": ["In this calculation it is an insulator, with a gap of 0.15 eV. That is judged on a k-mesh, between whose points so narrow a gap may close.", "All of one atom's couplings add up to: Cr +156, V +192 meV. In such a sum each counts as positive where it favours this order. The model fades them out between 7 and 14 Å, and each sum is of the faded ones, though the chief couplings are given whole. Pairs that the crystal's symmetry relates have different couplings in this order, which no Heisenberg model on a rigid lattice would give. The couplings are therefore averaged, and then add up to: Cr +68.2, V +192 meV. In the model, parallel spins lie 97 meV per spin above this order, with the structure held.", "Cooled in UppASD, the model ends in a spiral or canted state, 16 meV per spin below this order. That gain is 19.5% of the cooled state's energy. In that state the Cr–Cr pairs at 3.15 Å that are opposed in this order have a mean cosine of −0.12, and the Cr–Cr pairs at 3.15 Å that are parallel in this order have a mean cosine of −0.75. That is for the averaged couplings. With those that were calculated, a small turn lowers this order's energy markedly, so a canted state or another order may lie lower.", "In a classical Monte Carlo (UppASD) the cooled state orders at 184 K, against 743 K in mean field. Since that state isn't the collinear order that was calculated, neither of its temperatures is given as a value. Couplings from small turns may not hold so far from the calculated order, so they suggest only that turning some spins would lower it. In one direction its order has next to no stiffness, since its layers or chains are hardly coupled or since couplings cancel, and a lone layer or chain of such spins never quite orders. So the Monte Carlo's figure is only an estimate: the temperature at which the order spreads across the finite sample that was simulated, or across one of its layers. Whether and where the real crystal orders would depend on its anisotropy and on quantum fluctuations, which are left out. In a ferrimagnet the Curie–Weiss temperature describes only the susceptibility far above the transition, and says little about the transition itself.", "The response is on a k-mesh of 64 points, with a smearing of 0.05 eV. The DFT code warned that this smearing is too wide for a gap on that mesh, so the couplings may be far from those at 0 K.", "With the same couplings, quantum spins that all had one S would have mean-field and Curie–Weiss temperatures (S + 1)/S times as large as these classical ones. But the model's moments differ in size, and if the real spins do too, no such factor holds.", "For Cr, Mn, Fe and Ni, r²SCAN's couplings are usually too strong (judging by Alaei et al., arXiv:2504.15764). Classical spins order too low, which partly hides that in the temperature.", "The remaining notes are on the crystal's structure and ground state.", "The crystal's relaxation began in space group P3m1 with 6 atoms in the primitive cell, and ended within 0.03 Å of the higher symmetry of space group P-6m2.", "In its magnetic order, a distortion strains the crystal by up to 0.2% and shifts atoms by up to 0.01 Å, which is averaged out in the structure that is given.", "Calculated moments can open a gap as narrow as this crystal's in one that is really a metal, as r²SCAN's do in TaSe₂, though a real gap may also be wider."]}, "run_times": {"this_property": ["r²SCAN single point (24 atoms, 40 k-points, spin-polarised, light settings): 15 s on 16 vCPUs (AMD EPYC).", "r²SCAN single point with exchange couplings (24 atoms, 64 k-points, spin-polarised): 15 min on 16 vCPUs (Intel Xeon).", "UppASD, classical Heisenberg Monte Carlo temperature scan with the model's ground state (8 spins and 872 couplings per cell, supercells of some thousands of spins): 12 min on 2 vCPUs (AMD EPYC).", "Together these used 4.6 vCPU-hours."]}}